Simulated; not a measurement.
{"formula": "La2AlVO6", "space_group": "P2_1/c", "property": "band gap and magnetic moments under pressure", "method": {"name": "r²SCAN+U (U = 1 eV on V), from cells of slightly less and more volume with the shape and atoms relaxed, at 0 K", "program": "dft", "known_error": "In our tests of r²SCAN on nine mostly stiff crystals without moments, the gap's dE/d ln V was on average 1.0 eV from the measured one and its dE/dP 7 meV per GPa, though a soft crystal's error per GPa can be many times that, and those tests say nothing of a magnet's slopes."}, "notes": ["The remaining notes are on the crystal's structure and ground state.", "In our tests on oxides, the gap in r²SCAN with a U missed measured ones by 0.5 eV on average, and was about as often too wide as too narrow.", "r²SCAN+U can choose the wrong magnetic order, or give one to a crystal that really has none."], "caution": "Some of these results are doubtful; see the notes after them.", "values": {"gap_slope_with_pressure_meV_per_GPa": -12.2, "gap_slope_with_log_volume_eV": 2.27, "least_direct_gap_slope_with_log_volume_eV": 2.27, "log_moment_slope_with_log_volume": 0.2, "hydrostatic_bulk_modulus_GPa": 186}, "structure": {"cell": {"a": 5.454, "b": 5.414, "c": 9.53, "beta": 124.85}, "sites": [["La", "4e", 0.2469, 0.0123, 0.7497], ["Al", "2a", 0, 0, 0], ["V", "2d", 0.5, 0, 0.5], ["O", "4e", 0.1974, 0.2394, 0.4672], ["O", "4e", 0.2266, 0.7302, 0.4669], ["O", "4e", 0.3028, 0.0043, 0.2398]], "relaxed_in": "r²SCAN+U (U = 1 eV on V)", "starting_structure": "a calculated one from the Alexandria database"}, "ground_state": {"method": "r²SCAN+U", "program": "dft", "energy_above_hull_meV_per_atom": 9, "band_gap_eV": 1.29, "magnetic_order": "antiferromagnetic"}, "notes_on_the_results": {"notes": ["With 2% less and more volume (steps of 0.02 in ln V), and the shape and atoms relaxed, in the same magnetic order, the pressure changes by +3.89 and −3.56 GPa, which is a bulk modulus of 186 GPa. Each 1% of volume changes a by 0.25%, b by 0.36% and c by 0.35%, and the angles too.", "The r²SCAN+U gap changes by −47 meV when squeezed and by +44 meV when stretched, so dE/d ln V is 2.27 eV and dE/dP is −12.2 meV per GPa.", "The gap stays direct, so the least direct gap has nearly the same slope.", "The integral of the spin density's size, which is 0.21 μB per atom, changes by −0.40% when squeezed and by +0.41% when stretched, so d ln m/d ln V is 0.20.", "Its elastic constants didn't settle whether the structure is mechanically stable, and these results are for it with its symmetry kept."]}, "run_times": {"this_property": ["r²SCAN+U relaxation in a fixed cell, 7 runs (20 atoms, 200 k-points, spin-polarised): from 72 s (2 steps) to 2.8 min (5 steps) on 16 vCPUs (AMD EPYC), summing to 15 min.", "r²SCAN+U single point with band energies, 3 runs (20 atoms, 200 k-points, spin-polarised): from 40 s (bands at 62 k-points) to 49 s (bands at 94 k-points) on 16 vCPUs (AMD EPYC), summing to 2.2 min.", "Together these used 4.6 vCPU-hours."]}}